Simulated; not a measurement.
{"formula": "La2Ir3Pd2B4", "space_group": "Fmmm", "property": "electric field gradients and quadrupole couplings", "method": {"name": "r²SCAN", "program": "our DFT code", "known_error": "These runs use's own PAW data, which differ from the ground state's."}, "notes": ["The gradients are for atoms at rest. Vzz is the tensor's principal value of largest size. A coupling is the size of eQVzz/h, for the isotope's tabulated quadrupole moment Q (Stone, IAEA, INDC(NDS)-0833, 2021). A site's number counts its element's sites in the structure's order.", "Spin–orbit coupling is left out, which can move the gradients at and beside Ir. In our tests it moved some heavy elements' by next to nothing, and Bi's in Bi₂Se₃ by over half."], "caution": "Some of these results are doubtful; see the notes after them.", "structure": {"cell": {"a": 5.462, "b": 10.527, "c": 11.259}, "sites": [["La", "8i", 0, 0, 0.3531], ["Ir", "4a", 0, 0, 0], ["Ir", "8f", 0.25, 0.25, 0.25], ["Pd", "8e", 0.25, 0.25, 0], ["B", "16m", 0, 0.1541, 0.1362]], "relaxed_in": "r²SCAN", "starting_structure": "a calculated one from the Open Quantum Materials Database"}, "values": {"sites": {"La": {"Vzz_1e21_V_per_m2": 20.7, "asymmetry": 0.65, "isotope": "139La", "quadrupole_coupling_size_MHz": 103, "highest_NQR_line_MHz": 21.1}, "Ir1": {"Vzz_1e21_V_per_m2": -22.0, "asymmetry": 1.0, "isotope": "191Ir", "quadrupole_coupling_size_MHz": 435, "highest_NQR_line_MHz": 251}, "Ir2": {"Vzz_1e21_V_per_m2": -9.06, "asymmetry": 0.75, "Vzz_axis": "along a", "isotope": "191Ir", "quadrupole_coupling_size_MHz": 179, "highest_NQR_line_MHz": 97.4}, "Pd": {"Vzz_1e21_V_per_m2": -5.02, "asymmetry": 0.85, "isotope": "105Pd", "quadrupole_coupling_size_MHz": 80.2, "highest_NQR_line_MHz": 21.7}, "B": {"Vzz_1e21_V_per_m2": 1.06, "asymmetry": 0.56, "isotope": "11B", "quadrupole_coupling_size_MHz": 1.04, "highest_NQR_line_MHz": 0.549}}}, "ground_state": {"method": "r²SCAN", "program": "our DFT code", "energy_above_hull_meV_per_atom": 99, "magnetic_order": "none"}, "notes_on_the_results": {"notes": ["By Löwdin's projections in our DFT code, Ir1's d orbitals hold 7.88 electrons, and dxy + dx²−y² − (dxz + dyz)/2 − dz² is +0.16, with z along the axis of Vzz; Ir2's d orbitals hold 7.76 electrons, and dxy + dx²−y² − (dxz + dyz)/2 − dz² is +0.16, with z along the axis of Vzz. These counts move charge from anions to cations, so they compare only between sites with like neighbours, and to about 0.03 electron. A positive imbalance makes Vzz more positive, but uneven p orbitals, which aren't counted, often outweigh it.", "The gradient at Pd is what is left of large parts that cancel. In our repeats of gradients over 0.3 × 10²¹ V/m² that passed our other checks, our DFT code's and VASP's sizes differed by over a quarter at 3 of 36 sites of Pd.", "The gradient at Ir1 and Ir2 is less sure than the known error says.", "At La, Pd and B, a coarser mesh of k-points may change the gradient by up to a quarter, or by 0.04 × 10²¹ V/m² where it is small.", "Where the asymmetry is near 1, Vzz's sign and axis say little."]}, "run_times": {"this_property": ["Our DFT code, r²SCAN single point with electric field gradients (11 atoms, 1,215 k-points): 96 s on 4 vCPUs (Intel Xeon).", "Our DFT code, r²SCAN single point with electric field gradients on a coarser k-mesh as a check (11 atoms, 640 k-points): 43 s on 4 vCPUs (Intel Xeon).", "Our DFT code, r²SCAN single point (11 atoms, 640 k-points): 21 s on 16 vCPUs (Intel Xeon).", "Together these used 15 vCPU-minutes."]}}